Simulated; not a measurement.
{"material": "A free film of tetragonal (P4₂/nmc) ZrO2 with (112) faces, 8 layers of cations thick, at its crystal's own lattice, with 1 × (3 O replaced by 2 N) on each face of the cell", "series": ["A free film of tetragonal (P4₂/nmc) ZrO2 with (112) faces, 8 layers of cations thick, at its crystal's own lattice, with both faces ended alike. What changes is the ending.", "A free film of a compound in the phase tetragonal (P4₂/nmc) with (112) faces, 8 layers of cations thick, at its crystal's own lattice, with 1 × (3 O replaced by 2 N) on each face of the cell. What changes is the compound.", "A free film of ZrO2 with faces that come from the fluorite cube's {110}, 8 layers of cations thick, at its crystal's own lattice, with 1 × (3 O replaced by 2 N) on each face of the cell. What changes is the phase and its face."], "method": "Plane-wave PAW DFT in VASP 6.6.1, with static nuclei and a 600 eV cutoff, on a neutral periodic film of Zr16O26N4 with 14 Å of vacuum and a dipole correction. It was cut from the crystal's r²SCAN+rVV10 structure (indexed on a cell of 3.595, 3.595 and 5.204 Å at 90.0°, 90.0° and 90.0°), with a face of 5.084 × 7.275 Å at 90.0°. Energies are on a 2×1 k-mesh that is shifted off Γ. Levels are on a 2×2 one with Γ, which can miss a band's edge, and so are HSE06's energies, as differences from r²SCAN+rVV10's. One-shot HSE06 is HSE06's energy and levels on r²SCAN+rVV10's orbitals, without self-consistency. There is no vibrational energy, substrate or electrode. The learned potential PET-MAD, with an electrostatic term of ours, relaxed 705 arrangements of a face on 1 cut of the crystal, with the inside held, and then 48 whole films. It also relaxed 3 starts made from the forms that like films take at another thickness or strain, in a smaller cell or in a like compound. With steps from PET-MAD, r²SCAN+rVV10 relaxed 7 structures, and this is the lowest that keeps the phase. The others ended +0.01, +0.02, +0.11, +0.11, -0.20 and -0.35 eV from it. No larger cell was searched, and no other phase unless this film or a like one fell into it. Every atom was free, with no symmetry. The other functionals' values are single points on that structure and on its crystal's. By our own marks, a film keeps its phase if at most a twentieth of its middle layers' bonds break, as few are new, and as vectors they lie within 0.3 Å of the crystal's on average, and keep 40% of the differences between their lengths. A bond that moves by over 1.2 Å counts as broken.", "known_errors": ["We have no measured energy for this sort of ending.", "The crystals' ionisation energies in HSE06, one-shot or self-consistent, against 9 from photoemission on oxides and GaN: 7% off on average (our mark is 10%), and 3 are too large in size; the changes between them are 71% off (mark 50%), and 24 of 27 go the right way. This missed our marks.", "A search with twice the effort, from another seed, found a lower form, by over 0.02 J/m², in 3 of 34 films with an ending or moved ions that keep their phase. The largest gain was 0.09 J/m², or 8% of their mean surface energy.", "The records give the forms so found, but a film with no such start may have missed as much.", "In PBEsol, Quantum ESPRESSO's energies for each area differ from VASP's by 1.1% on average, in 82 of our bare films.", "On average over the 319 of our bare ZrO2 films that had both, one-shot HSE06 differs from self-consistent HSE06 by 0.2% in the energy for each area, +0.05 eV (+0.6%) in the ionisation energy and +0.12 eV (+2.4%) in the gap."], "doubts": ["Some of these results are doubtful; see the notes after them."], "thickness_at_the_crystal's_density_nm": 1.45, "r²SCAN+rVV10_phase": "Of the 96 bonds that its middle has as cut, it has broken 3, and it has made 0 new. As vectors they lie 0.27 Å from the crystal's, and have 96% of the differences between their lengths. The coordination there is 6.5. So it keeps its phase. It is only metastable, as another film that was found lies 0.35 eV a cell (22 meV per cation) lower in r²SCAN+rVV10, at the same lattice. Of the 96 bonds that that one's middle has as cut, it has broken 12, and it has made 0 new. As vectors they lie 0.46 Å from the crystal's, and have 134% of the differences between their lengths. The coordination there is 6.2. So it has left its phase, as it was cut. Of the compound's crystals that we calculated, each turned and strained to fit, the nearest to its middle is non-polar orthorhombic (Pbcn), with the atoms a root-mean-square 0.33 Å off, and the next is tetragonal (P4₂/nmc), at 0.34 Å. That is no close fit.", "energies": {"about": "The film's energy over that of its crystal and the gases, for the area of its two faces, so it's their mean. The cell takes up 4 NH3 and gives off 6 H2O, as free molecules at 0 K.", "surface_energy_J_per_m2": {"r²SCAN+rVV10": 3.84, "r²SCAN": 3.554, "PBEsol": 3.245, "LDA": 3.67, "one-shot HSE06": 3.246, "HSE06": 3.252, "spread_as_percent_of_the_main_value": 15}, "the_compound's_usual_phase": "monoclinic (P2₁/c)", "the_film's_energy_over_that_phase's_crystal_and_the_gases_meV_per_cation": {"r²SCAN+rVV10": 1168.8, "r²SCAN": 1105.2, "PBEsol": 1015.1, "LDA": 1113.7, "one-shot HSE06": 1033.2, "HSE06": 1033.6}, "its_own_crystal's_part_of_that_meV_per_cation": {"r²SCAN+rVV10": 60.9, "r²SCAN": 79.8, "PBEsol": 78.7, "LDA": 54.7, "one-shot HSE06": 96.6, "HSE06": 95.3}, "coverage": "2.70 × (3 O replaced by 2 N) per nm²", "energy_of_the_change_from_the_bare_film_eV": {"for": "each (3 O replaced by 2 N)", "r²SCAN+rVV10": 4.458, "r²SCAN": 4.381, "PBEsol": 3.879, "LDA": 4.232, "one-shot HSE06": 3.954, "HSE06": 3.964, "methods_agree_on_the_sign": "yes"}}, "r²SCAN+rVV10_stress": {"about": "The film's stress beyond its crystal's, as the mean of its two faces. It's positive where a face would shrink, and x is along the cell's first axis.", "surface_stress_N_per_m": {"xx": -3.71, "yy": 4.23, "xy": -0.34}}, "levels_eV": {"the_top's_vacuum_over_the_bottom's": {"r²SCAN+rVV10": 0.19, "r²SCAN": 0.18, "PBEsol": 0.15, "LDA": 0.14, "HSE06": 0.19}, "about_the_edges": "Against the vacuum beside each face. The film's own edges are its last filled and first empty levels, wherever in the film they lie. The crystal's edges are those of the bulk, placed by the mean potential at the middle layers' cations, so they leave out surface states and confinement.", "the_film's_own_edges": {"r²SCAN+rVV10": {"top": {"ionisation_energy": 5.44, "electron_affinity": 1.78}, "bottom": {"ionisation_energy": 5.26, "electron_affinity": 1.6}, "gap": 3.66}, "one-shot HSE06": {"top": {"ionisation_energy": 5.98, "electron_affinity": 1.39}, "bottom": {"ionisation_energy": 5.8, "electron_affinity": 1.21}, "gap": 4.59}, "HSE06": {"top": {"ionisation_energy": 5.89, "electron_affinity": 1.37}, "bottom": {"ionisation_energy": 5.7, "electron_affinity": 1.19}, "gap": 4.52}}, "the_crystal's_edges": {"r²SCAN+rVV10": {"top": {"ionisation_energy": 6.13, "electron_affinity": 1.54}, "bottom": {"ionisation_energy": 5.94, "electron_affinity": 1.36}, "gap": 4.58}, "one-shot HSE06": {"top": {"ionisation_energy": 6.85, "electron_affinity": 1.05}, "bottom": {"ionisation_energy": 6.67, "electron_affinity": 0.87}, "gap": 5.8}, "HSE06": {"top": {"ionisation_energy": 6.73, "electron_affinity": 1.03}, "bottom": {"ionisation_energy": 6.54, "electron_affinity": 0.84}, "gap": 5.7}}, "change_in_the_crystal's_ionisation_energy_from_the_bare_film_as_the_faces'_mean": {"r²SCAN+rVV10": -1.06, "one-shot HSE06": -1.06, "HSE06": -1.16, "methods_agree_on_the_sign": "yes"}}, "r²SCAN+rVV10_structure": {"about": "Coordinations are Hoppe's effective ones, with their weighted bond lengths. An anion's charge is Bader's, with its hydrogens'. A face's anions are those down to 1.2 Å under its outer layer of cations.", "space_group_within_0.05_A": "P1", "its_cut_leaves_two_like_faces": true, "the_crystal": {"coordination": 6.7, "bond_A": 2.156, "bader_charge_e": 2.69, "anions": ["8 O on 4 cations at 2.23 Å, -1.34 e"]}, "layers_of_cations_from_the_top": {"coordination": [4.8, 6.4, 7.0, 6.1, 6.6, 6.3, 5.9, 4.7], "bond_A": [2.074, 2.163, 2.185, 2.131, 2.16, 2.145, 2.151, 2.058], "bader_charge_e": [2.44, 2.58, 2.67, 2.68, 2.69, 2.65, 2.58, 2.46]}, "spacings_between_them_A": [1.428, 1.968, 1.796, 1.838, 1.83, 1.911, 1.518], "their_changes_from_the_crystal's_percent": [-21.5, 8.2, -1.2, 1.1, 0.6, 5.1, -16.5], "each_face's_anions_and_any_foreign_ones_inside": {"top": ["1 N on 3 cations at 2.14 Å, -1.75 e", "2 O on 3 cations at 2.12 Å, -1.32 e", "1 O on 4 cations at 2.25 Å, -1.36 e"], "bottom": ["4 O on 3 cations at 2.16 Å, -1.34 e"], "inside": ["3 N on 4 cations at 2.15 Å, -1.65 e"]}, "cell_A": [[5.084, 0.0, 0.0], [0.0, 7.275, 0.0], [0.0, 0.0, 27.3]], "fractional_positions": {"O": "0.6931 0.0796 0.7434; 0.1786 0.0769 0.7359; 0.2353 0.3738 0.6822; 0.2106 0.7959 0.6725; 0.7031 0.8662 0.6648; 0.2722 0.0989 0.6119; 0.7893 0.5948 0.6092; 0.2811 0.5535 0.5969; 0.8044 0.0640 0.5875; 0.7566 0.3535 0.5411; 0.2686 0.8505 0.5411; 0.7696 0.7911 0.5308; 0.2550 0.2949 0.5287; 0.7529 0.0886 0.4765; 0.2562 0.5945 0.4745; 0.7575 0.5410 0.4636; 0.2357 0.0466 0.4568; 0.6965 0.8255 0.4163; 0.1960 0.3557 0.4020; 0.6988 0.2931 0.3993; 0.2208 0.7758 0.3885; 0.2793 0.1039 0.3307; 0.1927 0.4941 0.3036; 0.2942 0.8155 0.2701; 0.6798 0.3017 0.2629; 0.7739 0.7969 0.2566", "N": "0.7658 0.5861 0.7335; 0.7257 0.3011 0.6632; 0.7243 0.5759 0.3387; 0.7835 0.0284 0.3349", "Zr": "0.9204 0.3170 0.7263; 0.9205 0.8511 0.7249; 0.4406 0.0913 0.6805; 0.5283 0.5764 0.6662; 0.9987 0.3270 0.6024; 0.0166 0.8318 0.6001; 0.5165 0.0765 0.5368; 0.5062 0.5753 0.5341; 0.9990 0.3116 0.4695; 0.9915 0.8186 0.4667; 0.5020 0.5637 0.4054; 0.4862 0.0530 0.3968; 0.9560 0.3058 0.3396; 0.0161 0.7899 0.3227; 0.5565 0.0342 0.2766; 0.5397 0.5688 0.2744"}}, "notes_on_the_results": {"doubts": ["The bare film that its change counts from is only metastable, 0.11 J/m² over one that has left the phase, in r²SCAN+rVV10.", "No barrier towards the lower film was calculated, so this one may only rest on a shoulder on the way there."]}, "run_times": ["a crystal's r²SCAN+rVV10 relaxation in VASP, with steps from PET-MAD, 10 runs (12 to 24 atoms): 274 to 1,537 s each on 16 vCPUs (AMD EPYC, Intel Xeon).", "a search of the faces with the learned potential PET-MAD, 5 runs (46 to 48 atoms): 224 to 364 s each on 16 vCPUs (AMD EPYC, Intel Xeon).", "a film's r²SCAN+rVV10 relaxation in VASP, with steps from PET-MAD, 11 runs (46 to 48 atoms): 267 to 815 s each on 16 vCPUs (AMD EPYC, Intel Xeon).", "relaxations with the learned potential PET-MAD, 5 runs (46 to 48 atoms): 38 to 134 s each on 8 vCPUs (AMD EPYC, Intel Xeon).", "a film's single points in VASP, in r²SCAN+rVV10, r²SCAN, PBEsol and the LDA, with Bader's charges by critic2, 2 runs (46 to 48 atoms): 713 to 746 s each on 16 vCPUs (AMD EPYC).", "a film's one-shot HSE06 single point in VASP, after one in r²SCAN+rVV10, 2 runs (46 to 48 atoms): 598 to 776 s each on 16 vCPUs (AMD EPYC).", "a film's HSE06 single point in VASP, after one in r²SCAN+rVV10, 2 runs (46 to 48 atoms): 4,125 to 5,015 s each on 32 vCPUs (AMD EPYC, Intel Xeon).", "a crystal's single points in VASP, in r²SCAN+rVV10, r²SCAN, PBEsol and the LDA, with Bader's charges by critic2 (12 atoms): 152 s on 8 vCPUs (Intel Xeon).", "a crystal's one-shot HSE06 single point in VASP, after one in r²SCAN+rVV10, 3 runs (12 atoms): 183 to 213 s each on 8 vCPUs (AMD EPYC).", "a crystal's HSE06 single point in VASP, after one in r²SCAN+rVV10, 3 runs (12 atoms): 835 to 1,148 s each on 32 vCPUs (AMD EPYC).", "a crystal's single points in VASP, in r²SCAN+rVV10, r²SCAN, PBEsol and the LDA, with Bader's charges by critic2, 2 runs (12 atoms): 155 to 179 s each on 16 vCPUs (AMD EPYC).", "a crystal's r²SCAN+rVV10 relaxation in VASP, with steps from PET-MAD, 2 runs (12 atoms): 330 to 446 s each on 8 vCPUs (Intel Xeon).", "a molecule's r²SCAN+rVV10 relaxation in VASP, and its single points in the other functionals, 2 runs (3 to 4 atoms): 344 to 457 s each on 16 vCPUs (AMD EPYC, Intel Xeon)."]}